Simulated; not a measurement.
{"formula": "SrCoAgP", "space_group": "P4/nmm", "property": "orbital make-up of the electronic states", "method": {"name": "r²SCAN, with Löwdin's projections of the states", "program": "our DFT code", "known_error": "In our tests on 61 crystals, our DFT code and VASP agreed within 0.05 eV on a centre and 1 point on a share nine times in ten, but another choice of orbitals often changes a share by 10 to 60% of itself, and typically moves a centre by 0.1 eV, or by 0.3 for an early metal's d and 0.7 for a metal's p."}, "notes": ["Our DFT code projects the states on free atoms' orbitals, made orthogonal by Löwdin's method, and our own script averages over energy, so counts and shares are approximate.", "A shell's centre is the mean energy of the middle 80% of its filled states, over all its element's atoms, and its marks are the means around their 10% and 90% points. Its count includes its share of the bonds, so a formally empty shell has one too.", "Energies are from the Fermi level, and states are counted down to −12 eV, or −17 for P 3p. A shell may have gaps between its marks, so its centre is a mean and needn't be a level. Weight in a distant band can pull a mark far out, and the centre too.", "Densities of states are of both spins, and are converged to about 5%, except beside narrow peaks and in dips. Those at the Fermi level are averaged over about 0.1 eV, so beside a steep edge they take in its tail.", "The rest of the states lies in shells that aren't named, such as most elements' outer s, or in no orbital, as between the atoms. Most metals' empty p shells aren't projected on, so their neighbours' counts and shares take in part of that weight.", "The empty d shell of Sr is projected on for the shares, and not for the counts.", "The d shell of Sr is wide enough to take in part of the neighbours' states, so its weight at the Fermi level can be too high.", "The remaining notes are on the crystal's structure and ground state.", "r²SCAN puts the magnetic metals Cr, Fe and Co too low in energy beside many of their compounds, so one that has been made can seem unstable, most of all where that element is among its competing phases.", "r²SCAN can give a metal moments that are too large, or that the real one lacks, and can choose the wrong order."], "caution": "The crystal's structure or ground state is in some doubt; see the notes after the results.", "structure": {"origin_choice": 2, "cell": {"a": 3.823, "c": 11.028}, "sites": [["Sr", "2c", 0.25, 0.25, 0.2442], ["Co", "2a", 0.75, 0.25, 0], ["Ag", "2b", 0.75, 0.25, 0.5], ["P", "2c", 0.25, 0.25, 0.8985]], "relaxed_in": "r²SCAN", "starting_structure": "a calculated one from the Alexandria database"}, "values": {"filled_shells": {"Co 3d": {"electrons_per_atom": 8.0, "centre_eV": -2.21, "lower_mark_eV": -4.6, "upper_mark_eV": -0.7}, "Ag 4d": {"electrons_per_atom": 9.9, "centre_eV": -4.79, "lower_mark_eV": -5.9, "upper_mark_eV": -3.8}, "P 3p": {"electrons_per_atom": 4.1, "centre_eV": -4.26, "lower_mark_eV": -5.9, "upper_mark_eV": -1.6}}, "states_at_the_fermi_level_per_eV_per_atom": 0.44, "mean_states_per_eV_per_atom_in_ranges_from_the_fermi_level": {"−1.5 to 0 eV": 0.69, "−0.3 to 0 eV": 0.61, "0 to 0.3 eV": 0.41, "0 to 1.5 eV": 0.52}, "shares_at_the_fermi_level_percent": {"Co 3d": 38, "Sr 4d": 21, "P 3p": 17, "Ag 4d": 1, "the rest": 23}, "states_at_the_fermi_level_per_eV_per_atom_of_its_element": {"Sr 4d": 0.38, "Co 3d": 0.67, "Ag 4d": 0.025, "P 3p": 0.29}}, "ground_state": {"method": "r²SCAN", "program": "our DFT code", "energy_above_hull_meV_per_atom": 69, "magnetic_order": "antiferromagnetic", "kind_of_order_is_decided_in_this_method": false}, "notes_on_the_results": {"notes": ["Within 1.5 eV of the Fermi level the density of states, per eV and atom and averaged over about 0.1 eV, is highest (1.28) at the lower end of that range. Within 1.5 eV of the Fermi level it is lowest (0.39) at +0.40 eV.", "The remaining notes are on the crystal's structure and ground state.", "The magnetic order is undecided, since the lowest states are too close to rank with confidence."]}, "run_times": {"this_property": ["Our DFT code, r²SCAN single point with density of states, 2 runs (16 atoms, 243 k-points, 867-point k-mesh for the density of states, spin-polarised): 41 s each on 16 vCPUs (AMD EPYC).", "Of these, the runs added for the analysis of the shells (methods run: r²SCAN) used 11 vCPU-minutes.", "Of these, the runs added for the analysis of the Fermi level (methods run: r²SCAN) used 11 vCPU-minutes.", "A calculation may also rest on runs that weren't added for it."]}}